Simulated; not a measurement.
{"material": "P6₃/mmc NiAs(10-10) on I-43m Pd₁₆S₇(110)", "family": "joints between two conductors", "design": {"substrate": "Pd16S7", "film": "NiAs", "fit": 1}, "method": "One abrupt interface between two stoichiometric slabs in vacuum, at 0 K, with the film strained to the substrate. Indices are on the axes of each space group's standard setting. Each crystal was relaxed beforehand in r²SCAN+rVV10 in VASP. The learned potential PET-MAD ranked its faces and endings, and with D3 chose the arrangement, and but for magnetic metals and some other magnets set the film's thinning and inner displacements and each slab's far face, which DFT holds as they are. r²SCAN+rVV10 in our DFT code (PAW, 480 eV, dipole correction) relaxed up to 6 Å on each side of the interface, and the same atoms of each slab alone, for up to three pairs of endings. The values are those of the pair with the highest work of separation less the cost of its two cuts, which is the potential's less what the bare slabs gain in DFT. That pair's bare substrate is then looked up in a table, made once beforehand, of the slabs that this library's calculations relaxed for the same cut of that face. The lowest in the same cell and on the same k-mesh is taken, unless one on another mesh, or in a smaller cell that tiles this one, is clearly lower. Any with more paired anions is passed over. The table's slab is run as it stands, in this cell and on this k-mesh, and here it's 0.11 J/m² lower than the search's own. So the work of separation, the substrate's bare levels and the contact potential are that slab's. The bare film is the search's own, and may not be its lowest.", "check_against_measurements": {"summary": "The works were compared with published values for 30 pairs. The 6 pairs of solid elements, whose values rest on estimated surface energies, were 0.27 J/m² off (root mean square), but the 24 of a metal on a carbide, nitride or boride, mostly measured as liquid drops and then raised by 28% (the median by which the solid metals' calculated surface energies exceed their liquids' measured surface tensions), were 1.3 J/m² too high on average, and their differences hardly beat predicting none (1.15 against 1.26 J/m²). The work functions of 41 faces, nearly all of elements, were 0.31 eV off, and 0.11 eV too low on average. Works between other compounds, and the distance, are unchecked. About a fifth of the library was added after this comparison: most of its magnets, ordered alloys and semimetals, every crystal of over 24 atoms, and those with Pr, Nd or a noble gas.", "properties": {"work of separation": {"bar": "missed, with an error in a change of 1.18 J/m², against a bar of 0.45 and 1.44 for predicting no change", "least_change_taken_as_resolved": "1.45 J/m²"}, "contact potential": {"bar": "missed, with an error in a change of 0.41 eV, against a bar of 0.30 and 0.82 for predicting no change", "least_change_taken_as_resolved": "0.45 eV"}}}, "warnings": ["Nothing tests how far the two crystals would react in time, or whether this interface could be grown. Other faces, endings or oxygen contents can give very different values."], "caution": "Some of these results are doubtful; see the notes after them.", "substrate": {"formula": "Pd16S7", "space_group": "I-43m", "lattice_lengths_A": [8.956, 8.956, 8.956], "face": "(110)", "cells_in_the_ending": 1, "outer_planes_before_relaxing": "Pd₃, PdS at 0.6 Å, Pd₂ at 1.1 Å, S₂ at 1.7 Å", "on_the_relaxed_bare_face": "each element's outermost atom lies at a depth of 0.0 Å for S and 0.6 Å for Pd", "bare_work_function_eV": 5.07}, "film": {"formula": "NiAs", "space_group": "P6_3/mmc", "lattice_lengths_A": [3.593, 3.593, 4.999], "face": "(10-10)", "cells_in_the_ending": 1, "outer_planes_before_relaxing": "As, Ni₂ at 1.0 Å, As at 2.1 Å", "on_the_relaxed_bare_face": "each element's outermost atom lies at a depth of 0.0 Å for As and 1.0 Å for Ni", "note": "The lattice lengths are the unstrained crystal's, and the bare levels the strained film's.", "bare_work_function_eV": 5.09}, "fit": "6 cells of NiAs(10-10) on 2 of Pd₁₆S₇(110), with [2-42-3] along [001], in 113.4 Å² and 188 atoms; the film is strained by +3.4% and +1.8% in the plane and −2.5% along its normal", "values": {"work_of_separation_J_per_m2": 2.14, "shortest_distance_across_A": 2.39, "contact_potential_eV": 0.02}, "standard_errors": {}, "definitions": {"work_of_separation_J_per_m2": "The energy to part the interface into two relaxed slabs, with the film still strained.", "shortest_distance_across_A": "The shortest distance between an atom of the substrate and one of the film.", "contact_potential_eV": "The film's work function less the substrate's, on the bare faces that join."}, "search": ["the learned potential PET-MAD, with D3's dispersion, relaxed 32 placings of 2 pairs of endings, and has a work of separation of 2.43 J/m² for this one, against its own bare slabs", "Pd₁₆S₇ ends, before relaxing and in one cell of its face, in Pd₃, PdS at 0.6 Å, Pd₂ at 1.1 Å, S₂ at 1.7 Å", "NiAs ends, before relaxing and in one cell of its face, in As, Ni₂ at 1.0 Å, As at 2.1 Å"], "other_endings": ["with Pd₁₆S₇ ending in Pd₄S₃, Pd₃ at 1.5 Å, PdS at 2.1 Å, Pd₂ at 2.6 Å, the search's own cells rank 0.70 J/m² behind in the same DFT, and that pair was taken no further"], "bonding": "shortest distance across 2.39 Å (As–Pd, the film's atom first); contacts within 1.17 times their covalent radii and 0.7 Å of both atoms' shortest: As–Pd 19.4 per nm² at 2.39–2.92 Å, Ni–S 0.9 per nm² at 2.42 Å, Ni–Pd 15.9 per nm² at 2.54–3.00 Å", "structure": {"cell_A": [[5.171, 7.313, 0.0], [-10.342, 7.313, 0.0], [0.0, 0.0, 38.4]], "symbols": "Pd Pd Pd Pd S S S Pd Pd Pd S Pd Pd Pd S S Pd Pd Pd S Pd Pd Pd Pd Pd Pd Pd S S S Pd Pd Pd S Pd Pd Pd S S Pd Pd Pd S Pd Pd Pd Pd Pd Pd Pd S S S Pd Pd Pd S Pd Pd Pd S S Pd Pd Pd S Pd Pd Pd Pd Pd Pd Pd S S S Pd Pd Pd S Pd Pd Pd S S Pd Pd Pd S Pd Pd Pd As Ni Ni As As Ni Ni As As Ni Ni As As Ni Ni As As Ni Ni As As Ni Ni As As Ni Ni As As Ni Ni As As Ni Ni As As Ni Ni As As Ni Ni As As Ni Ni As As Ni Ni As As Ni Ni As As Ni Ni As As Ni Ni As As Ni Ni As As Ni Ni As As Ni Ni As As Ni Ni As As Ni Ni As As Ni Ni As As Ni Ni As As Ni Ni As", "substrate_atoms": 92, "positions_from_the_learned_potential_A": [[-4.34, 7.4, 7.96], [-1.92, 5.69, 7.95], [1.34, 5.61, 7.79], [-5.51, 10.44, 7.79], [2.66, 3.76, 7.58], [-8.0, 7.3, 7.64], [-0.8, 2.21, 7.64], [0.66, 0.94, 9.12], [-0.4, 3.87, 9.2], [-6.56, 8.22, 9.2], [-5.97, 13.49, 9.68], [-8.14, 10.43, 9.73], [2.19, 5.79, 10.36], [-5.61, 11.31, 10.36], [-5.21, 9.12, 10.83], [-0.01, 5.43, 10.83], [-8.19, 7.62, 11.36], [-0.43, 2.13, 11.36], [-5.6, 14.02, 11.88], [1.77, 2.51, 11.98], [-1.32, 4.56, 12.45], [-5.6, 7.59, 12.45], [3.19, 4.5, 12.55], [0.75, 3.67, 14.01], [-7.14, 9.23, 14.02], [-3.91, 9.16, 14.03], [-0.41, 6.68, 14.01], [0.06, 0.11, 13.92], [-5.37, 10.95, 13.99], [1.77, 5.93, 14.02], [3.12, 4.5, 15.54], [-5.62, 7.55, 15.64], [-1.32, 4.56, 15.64], [-8.56, 9.82, 15.89], [-5.59, 14.02, 15.97], [-0.35, 2.14, 16.73], [-8.21, 7.65, 16.79], [-0.07, 5.58, 17.26], [-5.06, 9.07, 17.24], [-5.69, 11.19, 17.74], [2.14, 5.73, 17.81], [-8.19, 10.08, 18.19], [-5.93, 13.45, 18.11], [-4.93, 8.01, 19.35], [-0.1, 4.06, 19.0], [0.3, 0.73, 19.13], [3.42, 7.4, 7.96], [-4.51, 13.0, 7.95], [-6.42, 5.61, 7.79], [-2.92, 3.13, 7.79], [-5.1, 3.76, 7.58], [-0.24, 7.3, 7.64], [-3.39, 9.52, 7.64], [-1.92, 8.26, 9.12], [-2.99, 11.18, 9.2], [1.2, 8.22, 9.2], [-3.39, 6.18, 9.68], [-0.38, 10.43, 9.73], [-5.57, 5.79, 10.36], [-3.03, 3.99, 10.36], [2.54, 9.12, 10.83], [-2.59, 12.75, 10.83], [-0.43, 7.62, 11.36], [-3.02, 9.45, 11.36], [-3.01, 6.71, 11.88], [-0.81, 9.82, 11.98], [-3.91, 11.88, 12.45], [2.16, 7.59, 12.45], [-4.57, 4.5, 12.55], [-1.86, 10.99, 13.99], [0.64, 9.22, 13.96], [-1.32, 1.9, 14.04], [-8.15, 6.7, 14.06], [-2.58, 7.32, 14.02], [-2.75, 3.69, 14.04], [-5.98, 5.94, 14.03], [-4.52, 4.51, 15.53], [2.16, 7.54, 15.61], [-3.99, 11.83, 15.6], [-0.74, 9.89, 15.78], [-3.03, 6.71, 16.14], [-2.88, 9.49, 16.64], [-0.41, 7.74, 16.58], [-2.77, 12.75, 17.27], [2.63, 9.06, 17.23], [-3.05, 3.91, 17.73], [-5.67, 5.72, 17.72], [-0.44, 10.23, 18.1], [-3.47, 6.11, 18.37], [1.27, 8.16, 18.89], [-3.61, 11.81, 19.31], [-1.18, 6.96, 19.17], [0.58, 2.42, 30.82], [-0.65, 4.25, 29.76], [1.8, 4.26, 29.76], [3.16, 6.08, 29.07], [0.58, 4.25, 27.79], [-0.73, 6.08, 26.9], [1.89, 6.09, 26.9], [-7.18, 11.57, 25.92], [0.58, 2.42, 24.86], [-0.7, 4.29, 23.79], [1.91, 4.19, 23.96], [3.06, 6.09, 22.96], [0.89, 4.13, 21.85], [-0.74, 2.58, 21.15], [-8.38, 9.53, 20.87], [-7.28, 11.53, 19.89], [-4.59, 6.08, 30.82], [-5.82, 7.91, 29.76], [-3.37, 7.91, 29.76], [-2.01, 9.74, 29.07], [-4.59, 7.91, 27.79], [-5.9, 9.74, 26.9], [-3.28, 9.74, 26.9], [-2.0, 7.91, 25.92], [-4.59, 6.08, 24.86], [-5.85, 7.85, 23.85], [-3.26, 8.0, 23.89], [-1.85, 9.74, 22.86], [-4.52, 8.01, 21.83], [-5.81, 6.19, 21.21], [-3.29, 6.04, 20.79], [-2.34, 9.05, 19.11], [0.58, 6.08, 30.82], [-0.65, 7.91, 29.76], [1.8, 7.91, 29.76], [-2.01, 2.43, 29.07], [0.58, 7.91, 27.79], [-0.73, 9.74, 26.9], [-3.28, 2.43, 26.9], [3.17, 7.91, 25.92], [0.58, 6.08, 24.86], [-0.73, 7.83, 23.85], [1.82, 7.92, 23.88], [-2.04, 2.42, 23.07], [0.27, 7.69, 21.53], [-0.75, 5.52, 21.22], [1.88, 6.07, 20.84], [3.25, 8.0, 20.19], [-4.59, 9.74, 30.82], [-5.82, 11.56, 29.76], [-3.37, 11.57, 29.76], [-7.18, 6.08, 29.07], [-4.59, 11.57, 27.79], [-5.9, 13.39, 26.9], [-8.45, 6.09, 26.9], [-2.0, 11.57, 25.92], [-4.59, 9.74, 24.86], [-5.87, 11.62, 23.82], [-3.28, 11.51, 23.85], [-7.28, 6.1, 22.94], [-4.43, 11.76, 21.74], [-5.82, 10.03, 20.93], [-3.31, 9.83, 21.07], [-1.26, 11.83, 19.79], [0.58, 9.74, 30.82], [-5.82, 4.25, 29.76], [-3.37, 4.26, 29.76], [-2.01, 6.08, 29.07], [-4.59, 4.25, 27.79], [-5.9, 6.08, 26.9], [-3.28, 6.09, 26.9], [-2.0, 4.25, 25.92], [0.58, 9.74, 24.86], [-5.9, 4.3, 23.88], [-3.32, 4.26, 23.98], [-2.18, 6.07, 22.9], [-4.56, 4.25, 21.87], [-0.72, 9.71, 20.76], [1.81, 9.55, 21.2], [-2.26, 4.02, 20.07], [-4.59, 13.39, 30.82], [-0.65, 0.59, 29.76], [-8.54, 7.91, 29.76], [-7.18, 9.74, 29.07], [-9.76, 7.91, 27.79], [-0.73, 2.42, 26.9], [-8.45, 9.74, 26.9], [-7.18, 7.91, 25.92], [-4.59, 13.39, 24.86], [-0.73, 0.58, 23.97], [-8.46, 7.94, 23.92], [-7.09, 9.72, 22.88], [-9.84, 8.02, 21.95], [-5.89, 13.48, 21.13], [-8.43, 6.54, 20.93], [-7.4, 7.97, 19.37]], "relaxed_positions_A": [[-4.34, 7.4, 7.96], [-1.92, 5.69, 7.95], [1.34, 5.61, 7.79], [-5.51, 10.44, 7.79], [2.66, 3.76, 7.58], [-8.0, 7.3, 7.64], [-0.8, 2.21, 7.64], [0.66, 0.94, 9.12], [-0.4, 3.87, 9.2], [-6.56, 8.22, 9.2], [-5.97, 13.49, 9.68], [-8.14, 10.43, 9.73], [2.19, 5.79, 10.36], [-5.61, 11.31, 10.36], [-5.21, 9.12, 10.83], [-0.01, 5.43, 10.83], [-8.19, 7.62, 11.36], [-0.43, 2.13, 11.36], [-5.6, 14.02, 11.88], [1.77, 2.51, 11.98], [-1.32, 4.56, 12.45], [-5.6, 7.59, 12.45], [3.19, 4.5, 12.55], [0.79, 3.65, 14.0], [-7.16, 9.23, 14.03], [-3.9, 9.14, 14.04], [-0.39, 6.66, 13.99], [0.02, 0.05, 13.95], [-5.38, 10.92, 13.97], [1.8, 5.91, 14.01], [3.16, 4.46, 15.56], [-5.62, 7.51, 15.63], [-1.32, 4.54, 15.62], [-8.6, 9.78, 15.89], [-5.57, 14.0, 16.03], [-0.41, 2.12, 16.75], [-8.2, 7.63, 16.78], [-0.0, 5.55, 17.19], [-5.07, 9.04, 17.22], [-5.67, 11.14, 17.77], [2.17, 5.72, 17.83], [-8.17, 10.07, 18.18], [-5.89, 13.4, 18.17], [-4.98, 8.02, 19.34], [-0.11, 4.05, 18.97], [0.33, 0.75, 19.1], [3.42, 7.4, 7.96], [-4.51, 13.0, 7.95], [-6.42, 5.61, 7.79], [-2.92, 3.13, 7.79], [-5.1, 3.76, 7.58], [-0.24, 7.3, 7.64], [-3.39, 9.52, 7.64], [-1.92, 8.26, 9.12], [-2.99, 11.18, 9.2], [1.2, 8.22, 9.2], [-3.39, 6.18, 9.68], [-0.38, 10.43, 9.73], [-5.57, 5.79, 10.36], [-3.03, 3.99, 10.36], [2.54, 9.12, 10.83], [-2.59, 12.75, 10.83], [-0.43, 7.62, 11.36], [-3.02, 9.45, 11.36], [-3.01, 6.71, 11.88], [-0.81, 9.82, 11.98], [-3.91, 11.88, 12.45], [2.16, 7.59, 12.45], [-4.57, 4.5, 12.55], [-1.83, 10.96, 14.0], [0.63, 9.25, 13.99], [-1.33, 1.87, 14.05], [-8.17, 6.68, 14.06], [-2.57, 7.3, 14.0], [-2.75, 3.68, 14.04], [-5.99, 5.93, 14.02], [-4.54, 4.49, 15.52], [2.19, 7.51, 15.62], [-4.03, 11.78, 15.6], [-0.75, 9.89, 15.79], [-3.02, 6.7, 16.12], [-2.87, 9.48, 16.68], [-0.39, 7.73, 16.52], [-2.77, 12.71, 17.25], [2.55, 9.05, 17.26], [-3.06, 3.91, 17.72], [-5.7, 5.7, 17.74], [-0.42, 10.22, 18.12], [-3.52, 6.11, 18.31], [1.17, 8.1, 18.97], [-3.7, 12.05, 19.36], [-1.24, 6.77, 18.94], [0.59, 2.46, 30.84], [-0.63, 4.29, 29.78], [1.81, 4.3, 29.78], [3.18, 6.12, 29.09], [0.59, 4.29, 27.81], [-0.71, 6.12, 26.92], [1.9, 6.13, 26.93], [-7.16, 11.61, 25.95], [0.59, 2.46, 24.89], [-0.69, 4.34, 23.84], [1.92, 4.24, 23.97], [3.11, 6.12, 22.97], [0.87, 4.18, 21.86], [-0.71, 2.59, 21.1], [-8.41, 9.54, 20.89], [-7.34, 11.52, 19.94], [-4.58, 6.12, 30.84], [-5.81, 7.95, 29.78], [-3.36, 7.95, 29.78], [-1.99, 9.78, 29.09], [-4.58, 7.95, 27.81], [-5.88, 9.78, 26.92], [-3.27, 9.78, 26.93], [-1.99, 7.95, 25.95], [-4.58, 6.12, 24.89], [-5.85, 7.91, 23.9], [-3.25, 8.01, 23.87], [-1.86, 9.78, 22.87], [-4.56, 8.08, 21.84], [-5.78, 6.19, 21.15], [-3.25, 6.11, 20.72], [-2.21, 8.94, 19.18], [0.59, 6.12, 30.84], [-0.63, 7.95, 29.78], [1.81, 7.95, 29.78], [-1.99, 2.47, 29.09], [0.59, 7.95, 27.81], [-0.71, 9.78, 26.92], [-3.27, 2.47, 26.93], [3.18, 7.95, 25.95], [0.59, 6.12, 24.89], [-0.73, 7.89, 23.89], [1.84, 7.97, 23.84], [-1.99, 2.47, 23.07], [0.35, 7.76, 21.67], [-0.73, 5.61, 21.14], [1.93, 6.12, 20.89], [3.25, 8.02, 20.15], [-4.58, 9.78, 30.84], [-5.81, 11.6, 29.78], [-3.36, 11.61, 29.78], [-7.17, 6.12, 29.09], [-4.58, 11.61, 27.81], [-5.88, 13.43, 26.92], [-8.44, 6.13, 26.93], [-1.99, 11.61, 25.95], [-4.58, 9.78, 24.89], [-5.85, 11.63, 23.85], [-3.25, 11.57, 23.86], [-7.19, 6.13, 22.96], [-4.45, 11.75, 21.79], [-5.85, 10.03, 20.96], [-3.3, 9.86, 21.01], [-1.36, 11.81, 19.81], [0.59, 9.78, 30.84], [-5.81, 4.29, 29.78], [-3.36, 4.3, 29.78], [-1.99, 6.12, 29.09], [-4.58, 4.29, 27.81], [-5.88, 6.12, 26.92], [-3.27, 6.13, 26.93], [-1.99, 4.29, 25.95], [0.59, 9.78, 24.89], [-5.87, 4.3, 23.93], [-3.29, 4.31, 23.96], [-2.13, 6.12, 22.87], [-4.53, 4.3, 21.87], [-0.68, 9.8, 20.82], [1.85, 9.59, 21.21], [-2.26, 4.07, 20.07], [-4.58, 13.43, 30.84], [-0.63, 0.63, 29.78], [-8.53, 7.95, 29.78], [-7.17, 9.78, 29.09], [-9.75, 7.95, 27.81], [-0.71, 2.46, 26.92], [-8.44, 9.78, 26.93], [-7.16, 7.95, 25.95], [-4.58, 13.43, 24.89], [-0.72, 0.63, 24.01], [-8.44, 7.96, 23.92], [-7.09, 9.75, 22.91], [-9.89, 8.04, 21.98], [-5.85, 13.5, 21.09], [-8.39, 6.65, 21.02], [-7.43, 7.98, 19.4]], "largest_force_eV_per_A": 0.052}, "notes_on_the_results": {"warnings": ["The joined cell has rearranged, moving an atom of Pd in Pd₁₆S₇ by 1.6 Å and an atom of As in NiAs by 1.2 Å, and another search could end elsewhere.", "The crystals have begun to react or mix, and the values include that. These atoms have lost at least half of their shortest bonds to their own crystal, and are bonded to the other: 1 As of NiAs (from Ni to Pd).", "Alone, the slab of Pd₁₆S₇ has rearranged, moving an atom of S by 2.3 Å. Its bare levels are that slab's, and the work is measured against it.", "The method joins the film to the table's slab again only where under 0.5 J/m² of work is left, so this joined cell is the search's own, and may not be the lowest. A lower one would have a higher work, and could have another line-up and dipole.", "The comparison with measurements had each search's own bare slabs and joined cell, so it doesn't test a work that is found this way."]}, "run_times": ["structure search with the learned potential PET-MAD and D3 (188 atoms): 314 s on 16 vCPUs (AMD EPYC).", "r²SCAN+rVV10 relaxation of a slab in our DFT code, 5 runs (92 to 188 atoms): 130 to 1,077 s each on 16 vCPUs (AMD EPYC, Intel Xeon).", "r²SCAN+rVV10 single point of a slab in our DFT code, 2 runs (188 atoms): 330 to 389 s each on 60 vCPUs (AMD EPYC, Intel Xeon).", "r²SCAN+rVV10 single point of a slab in our DFT code, 3 runs (92 to 96 atoms): 128 to 253 s each on 16 vCPUs (AMD EPYC, Intel Xeon).", "r²SCAN+rVV10 single point of the table's slab in our DFT code (92 atoms): 157 s on 16 vCPUs (AMD EPYC)."]}